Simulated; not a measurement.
{"material": "amorphous Si₆₃La₃₇ oxynitride with 22% N", "family": "silicate glasses and oxynitrides", "design": {"base": "Si", "second": "La", "second_percent": 37, "third": null, "third_percent": 0, "fourth": null, "fourth_percent": 0, "nitrogen": 22}, "nominal_atomic_percent": {"La": 14.04, "N": 13.65, "O": 48.4, "Si": 23.91}, "method": "One cell of this glass, which learned potentials quenched from the melt and DFT then relaxed. One cell's values scatter about the glass's. Springs kept the hot anions from pairing. So fast a quench leaves more disorder than a real glass has, and the composition may really crystallise or unmix. VASP then calculated the cells in r²SCAN+rVV10 at one k-point, without spin. A cell counts as relaxed if no force is over 0.15 eV/Å. A learned potential proposes how the ions follow a strain or a field, and directions in which it slides are pinned. That can leave one cell's modulus a fifth too high. The moduli are Voigt's averages, an upper bound. Neighbours are counted within 1.32 times the cation's usual distance to its three nearest anions, and their means are over the cations. The mean bond length averages each kind of bond's median. The formation energy is from the elements' crystals and molecules, whose runs had their own cutoff and k-meshes, with no correction. The electrons' responses are plain r²SCAN's. The spectrum is of independent electrons on a finer mesh, with the empty bands raised by HSE06's shift. Tauc's line is fitted where α is 30,000 to 200,000 per cm, and no gap is given where it ends well below the cells' lowest transitions. The index is at 633 nm, from ε∞ in a finite field, with that spectrum's dispersion.", "check_against_measurements": {"summary": "Against measurements on dense films and bulk glasses of oxides and oxynitrides, this method's mean error, and its root-mean-square error in a change, were: density 1% low and 5% (45 cases); Young's modulus 18% low and 21% (29 cases); index 1% high and 3% (34 cases); dielectric constant κ 3% low and 37% (76 cases); Tauc gap 13% low and 23% (31 cases, and 1 with no value). Over amorphous materials of all sorts, they were 1% high and 2% for 50 bond lengths, and 1% high and 13% for 53 coordination numbers. No formation energy or thermal conductivity was compared.", "properties": {"density": {"bar": "met", "least_change_taken_as_resolved": "12%"}, "Young's modulus": {"bar": "missed, with an error in a change of 21% (23% among films), against a bar of 11% and 64% for predicting no change", "least_change_taken_as_resolved": "26%"}, "refractive index": {"bar": "missed, with an error in a change of 4.1% among films, against a bar of 3.5% and 19% for predicting no change", "least_change_taken_as_resolved": "7%"}, "dielectric constant κ": {"bar": "missed, with an error in a change of 37% (45% among films), against a bar of 15% and 90% for predicting no change", "least_change_taken_as_resolved": "45%"}, "Tauc gap": {"bar": "missed, with an error in a change of 23%, against a bar of 9% and 39% for predicting no change", "least_change_taken_as_resolved": "26%"}, "mean bond length": {"bar": "missed, with an error in a change of 2.7% among films, against a bar of 2% and 22% for predicting no change", "least_change_taken_as_resolved": "4%"}, "mean coordination number": {"bar": "missed, with an error in a change of 13% (15% among films), against a bar of 10% and 69% for predicting no change", "least_change_taken_as_resolved": "17%"}}}, "atoms_in_the_cell": {"La": 14, "N": 14, "O": 50, "Si": 25}, "density_g_per_cm3": 4.278, "youngs_modulus_gpa": 96.753, "mean_coordination": 5.179, "mean_bond_length_angstrom": 2.106, "formation_energy_ev_per_atom": -2.87, "bulk_modulus_gpa": 66.289, "shear_modulus_gpa": 38.494, "failures": [], "structure_from_the_learned_potential": {"cubic_cell_side_angstrom": 11.246, "positions_angstrom": {"La": [[9.598, 2.538, 6.657], [7.081, 0.595, 9.949], [2.524, 0.698, 0.167], [2.351, 8.133, 1.119], [0.248, 4.699, 0.737], [1.797, 3.445, 8.775], [7.927, 6.698, 0.313], [7.514, 7.24, 7.168], [7.56, 11.054, 2.295], [0.055, 10.327, 8.65], [5.68, 10.463, 5.444], [9.538, 8.212, 3.753], [1.511, 0.045, 4.087], [4.042, 5.942, 6.662]], "N": [[4.862, 4.211, 8.225], [9.574, 8.803, 7.104], [8.964, 2.328, 10.312], [3.554, 3.97, 10.666], [7.525, 2.957, 8.019], [6.369, 3.441, 10.493], [9.185, 1.399, 4.262], [9.683, 6.115, 7.728], [0.536, 2.403, 4.49], [11.163, 0.882, 2.305], [6.509, 5.024, 6.266], [7.923, 10.054, 4.42], [4.654, 8.727, 10.103], [4.878, 2.969, 1.656]], "O": [[8.437, 4.985, 9.764], [2.193, 4.187, 1.723], [9.629, 9.823, 1.699], [1.345, 5.113, 4.721], [2.655, 1.268, 8.571], [4.725, 0.159, 10.541], [5.696, 5.591, 3.816], [0.6, 2.484, 10.915], [11.103, 4.609, 9.615], [5.345, 7.179, 8.005], [9.992, 3.362, 2.495], [7.001, 9.843, 7.285], [1.766, 6.893, 10.477], [9.37, 5.822, 2.187], [3.979, 7.515, 3.046], [9.153, 0.114, 6.533], [1.454, 10.847, 6.818], [0.772, 7.28, 3.131], [0.47, 7.804, 8.264], [5.015, 8.122, 5.421], [3.902, 9.813, 1.16], [2.098, 5.672, 8.038], [3.943, 10.334, 7.788], [7.197, 7.776, 9.649], [6.611, 10.011, 0.358], [2.221, 9.961, 9.833], [10.943, 1.494, 8.652], [3.5, 0.885, 5.97], [11.158, 7.194, 5.617], [7.907, 6.813, 4.815], [3.083, 1.026, 2.384], [5.443, 2.488, 6.314], [10.619, 10.2, 4.558], [5.566, 0.709, 3.378], [10.056, 6.701, 10.602], [5.455, 5.978, 10.318], [8.094, 4.308, 4.119], [7.492, 4.145, 1.576], [3.381, 9.805, 4.296], [4.014, 2.713, 4.108], [10.702, 0.181, 10.942], [2.742, 3.42, 6.146], [8.866, 10.65, 8.968], [7.081, 1.566, 0.965], [0.31, 3.733, 6.786], [2.926, 7.997, 8.247], [2.504, 7.388, 5.166], [1.046, 10.028, 1.259], [4.372, 5.626, 1.497], [6.426, 7.339, 1.953]], "Si": [[4.453, 1.77, 2.839], [1.783, 6.997, 8.875], [5.626, 7.422, 9.56], [1.165, 3.634, 5.419], [5.218, 6.509, 2.559], [8.578, 10.102, 7.474], [3.47, 9.319, 9.008], [4.995, 4.379, 9.88], [2.821, 0.245, 7.367], [3.725, 8.272, 4.478], [10.516, 2.004, 3.375], [7.905, 3.436, 9.619], [3.676, 4.171, 1.094], [9.238, 11.055, 4.862], [8.733, 4.401, 2.632], [1.116, 6.708, 4.591], [10.855, 10.835, 1.301], [3.97, 2.433, 5.668], [7.053, 5.426, 4.743], [10.525, 1.749, 10.232], [6.434, 3.027, 0.915], [9.92, 5.677, 9.333], [10.541, 7.427, 7.164], [6.166, 3.686, 7.267], [5.031, 9.966, 0.027]]}}, "structure_relaxed_by_dft": {"cubic_cell_side_angstrom": 11.224, "positions_angstrom": {"La": [[9.595, 2.53, 6.63], [7.038, 0.6, 9.899], [2.518, 0.719, 0.159], [2.35, 8.116, 1.114], [0.24, 4.673, 0.729], [1.807, 3.44, 8.756], [7.901, 6.683, 0.304], [7.489, 7.228, 7.154], [7.573, 11.063, 2.297], [0.048, 10.294, 8.639], [5.671, 10.448, 5.422], [9.511, 8.181, 3.729], [1.512, 0.032, 4.065], [4.039, 5.921, 6.636]], "N": [[4.843, 4.185, 8.207], [9.541, 8.79, 7.103], [8.966, 2.339, 10.32], [3.531, 3.961, 10.648], [7.512, 2.922, 8.011], [6.355, 3.431, 10.467], [9.171, 1.392, 4.263], [9.648, 6.109, 7.706], [0.536, 2.403, 4.483], [11.125, 0.89, 2.292], [6.5, 5.001, 6.267], [7.906, 10.024, 4.419], [4.655, 8.724, 10.082], [4.869, 2.967, 1.644]], "O": [[8.41, 4.981, 9.73], [2.175, 4.184, 1.74], [9.619, 9.789, 1.673], [1.345, 5.111, 4.706], [2.683, 1.281, 8.54], [4.717, 0.164, 10.533], [5.666, 5.568, 3.819], [0.621, 2.483, 10.88], [11.076, 4.593, 9.585], [5.329, 7.16, 7.987], [9.965, 3.363, 2.489], [6.964, 9.871, 7.3], [1.772, 6.865, 10.457], [9.347, 5.834, 2.195], [3.963, 7.502, 3.048], [9.129, 0.111, 6.532], [1.44, 10.82, 6.815], [0.777, 7.279, 3.115], [0.47, 7.781, 8.245], [5.02, 8.091, 5.419], [3.913, 9.781, 1.186], [2.104, 5.657, 8.002], [3.948, 10.315, 7.761], [7.189, 7.765, 9.625], [6.614, 9.998, 0.373], [2.215, 9.949, 9.809], [10.935, 1.488, 8.623], [3.478, 0.874, 5.938], [11.122, 7.184, 5.595], [7.883, 6.793, 4.8], [3.079, 1.03, 2.375], [5.43, 2.456, 6.309], [10.605, 10.178, 4.557], [5.568, 0.726, 3.377], [10.036, 6.675, 10.591], [5.447, 5.964, 10.303], [8.073, 4.289, 4.111], [7.481, 4.149, 1.562], [3.386, 9.795, 4.3], [4.002, 2.718, 4.099], [10.725, 0.174, 10.913], [2.735, 3.414, 6.138], [8.844, 10.64, 8.976], [7.076, 1.564, 0.952], [0.305, 3.748, 6.773], [2.926, 7.98, 8.223], [2.496, 7.383, 5.17], [1.071, 10.02, 1.299], [4.355, 5.622, 1.492], [6.415, 7.325, 1.959]], "Si": [[4.448, 1.78, 2.828], [1.786, 6.978, 8.852], [5.611, 7.409, 9.543], [1.167, 3.635, 5.409], [5.2, 6.494, 2.56], [8.552, 10.085, 7.48], [3.47, 9.3, 8.989], [4.974, 4.367, 9.862], [2.816, 0.239, 7.346], [3.722, 8.258, 4.484], [10.494, 2.003, 3.369], [7.9, 3.426, 9.606], [3.655, 4.167, 1.095], [9.221, 11.028, 4.863], [8.712, 4.406, 2.625], [1.111, 6.706, 4.581], [10.848, 10.81, 1.297], [3.958, 2.421, 5.655], [7.028, 5.402, 4.742], [10.516, 1.744, 10.203], [6.419, 3.027, 0.905], [9.895, 5.667, 9.303], [10.512, 7.418, 7.146], [6.154, 3.658, 7.262], [5.031, 9.944, 0.046]]}}, "run_times": ["melt and quench on the learned potential PET-MAD-S 1.6 (with VASP's single points, to correct its pressure), 6 runs (100 to 103 atoms): 7,328 to 10,433 s each on 4 vCPUs (AMD EPYC).", "r²SCAN+rVV10 relaxation in VASP, 6 runs (100 to 103 atoms): 514 to 1,530 s each on 16 vCPUs (AMD EPYC, Intel Xeon).", "r²SCAN response to a field in VASP, 4 runs (100 to 103 atoms): 1,833 to 2,642 s each on 16 vCPUs (AMD EPYC).", "r²SCAN+rVV10 force constants in VASP, 4 runs (100 to 103 atoms): 785 to 924 s each on 16 vCPUs (AMD EPYC).", "r²SCAN+rVV10 elastic constants in VASP, 6 runs (100 to 103 atoms): 992 to 2,170 s each on 16 vCPUs (AMD EPYC, Intel Xeon).", "HSE06 levels in VASP, 4 runs (100 to 103 atoms): 212 to 469 s each on 16 vCPUs (AMD EPYC, Intel Xeon).", "r²SCAN optical spectrum in VASP, 4 runs (100 to 103 atoms): 584 to 1,593 s each on 16 vCPUs (AMD EPYC, Intel Xeon)."]}